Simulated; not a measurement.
{"fragment": "Cl2", "formula": "Cl2", "face": "γ-TiAl(110)", "about": "Part of a network of reactions for the thermal atomic layer deposition of TiAl on itself. The slab was cut from the crystal at rev-vdW-DF2's lattice (a = 2.808, c = 4.064 Å), and is 8.4 Å thick, with its lowest 57% of atoms held and Al outermost. Its indices are those of the usual four-atom cell, whose a is √2 times that one. In rev-vdW-DF2 it had the lowest surface energy, by only 1 to 3%, of 8 endings of 5 low-index faces that aren't polar, each in its smallest cell, at chemical potentials midway between those of the film's equilibria with its two neighbouring solids. In rev-vdW-DF2's tests of this slab with Cl, CO and an adatom, a finer k-mesh than the energies' moved an energy of adsorption by up to 0.02 eV (1.3%), a wider cell (where the site was the same) by 0.02 eV (1.4%), and more held layers by 0.09 eV (6.0%), where the percentages are of those energies' mean size. The film is taken to be this form of the crystal, though it may grow in another, or be amorphous. The clean slab has no moment in rev-vdW-DF2, but r²SCAN+rVV10 has a magnetic state that is 5 meV an atom lower, which isn't used.", "method": "Plane-wave PAW DFT. rev-vdW-DF2 made the structures and vibrations, from starts that learned potentials proposed, and r²SCAN+rVV10, optB88-vdW and RPBE are single points on those structures. optB88-vdW is close kin to rev-vdW-DF2, so their agreement shows little, and RPBE has no dispersion, so it binds large fragments too weakly. A star marks what is adsorbed. Each fragment is alone in its cell on a clean face, where a film that grows is crowded and rough. Energies are electronic, with no zero-point energy unless they say so. The slab is Al48Ti36, with its lowest 48 atoms held, in a cell of 1.37 nm² by 25 Å, with a dipole correction. Its k-mesh is 2×2 shifted for structures and 3×3 for energies, which are extrapolated from a Gaussian smearing of 0.2 eV. Each energy had a search for lower electronic states. rev-vdW-DF2's also tested for a magnet, and the other methods have spin only where it found one. Free molecules and solids were relaxed in rev-vdW-DF2 too, in cells and meshes of their own, and each method has one cutoff for them and the slab. Atoms count as bonded within 1.22 times the sum of their covalent radii plus 0.1 Å, and hollows of different stacking aren't told apart. Wavenumbers are with the slab held still, so by the reduced mass the stretch of a bond to one of its atoms is too low, by up to about half where that atom is much the lighter.", "search": "The learned potential PET-MAD relaxed 40 starts, which were made by docking it at random sites. Another learned potential relaxed 48 more starts. DFT relaxed 4 of the proposed structures.", "known_errors": ["Against 9 binding energies of H, O and small molecules on Ru, Rh and Ir, derived from measurements, the mean absolute error was 0.33 eV (29% of the mean size) in rev-vdW-DF2, 0.49 (43%) in r²SCAN+rVV10, 0.33 (29%) in optB88-vdW and 0.29 (25%) in RPBE. In rev-vdW-DF2, all of them were too strong. RPBE's error is mostly that of NH₃ and two alkanes, which it binds too weakly or not at all. In rev-vdW-DF2, 7 differences between them of over 0.2 eV (0.61 on average) were 25% off, and 100% had the right sign. So rev-vdW-DF2 missed our pass mark (0.2 eV and 25%, with differences under 50% off and 85% right in sign). Trends between faces are barely tested. No measured case had a halogen, a precursor or a large ligand, or was on Mo or a compound.", "A random 75 early fragments were searched again, about three times as hard and from another seed. In rev-vdW-DF2 that found a state over 0.1 eV lower (3% of a mean formation energy) in 6 of them, by at most 0.8 eV. The larger ones among them had had about 50 to 65 starts on PET-MAD, where later ones have 112."], "first_starts_that_became_something_else_on_PET-MAD": {"2 Cl*": 40}, "outcome": "No minimum was found in which it stays whole. In rev-vdW-DF2 the lowest of its starts relaxed to 2 Cl*.", "run_times": ["a search for a fragment's poses with the learned potential PET-MAD (86 atoms): 285 s on 16 vCPUs (Intel Xeon).", "relaxations with a learned potential, and not DFT (86 atoms): 6 s on one shared H100.", "rev-vdW-DF2 relaxation of a slab, 5 runs (84 to 86 atoms): 24 to 262 s each on 16 vCPUs (AMD EPYC, Intel Xeon).", "rev-vdW-DF2 single point on a slab, with a search for lower electronic states, 2 runs (84 atoms): 22 to 260 s each on 16 vCPUs (AMD EPYC).", "r²SCAN+rVV10 single point on a slab, with a search for lower electronic states (84 atoms): 85 s on 16 vCPUs (AMD EPYC).", "optB88-vdW single point on a slab, with a search for lower electronic states (84 atoms): 35 s on 16 vCPUs (AMD EPYC).", "RPBE single point on a slab, with a search for lower electronic states (84 atoms): 26 s on 16 vCPUs (AMD EPYC)."]}